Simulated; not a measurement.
{"formula": "Mg3Ni4Ga2", "space_group": "C2/m", "property": "optical response and colour of a metal", "method": {"name": "r²SCAN", "program": "dft", "known_error": "In our tests on 21 metals, its reflectance near 633 nm missed the measured one by 4 percentage points in the median, but by 19 to 28 in copper, TiN and AuAl₂, and in an earlier test by 38 in VN."}, "notes": ["The spectrum is that of independent particles, without local fields or spin–orbit coupling. The free electrons' damping isn't calculated, but taken as 0.1 eV. The transitions between bands are smeared by 0.1 eV, and their lifetimes, which would smooth peaks and dips, are left out.", "A reflectance is a flat surface's at normal incidence, and the colour is that of its mirror reflection in daylight. They and ε are means over polarisations. The film is free-standing and has that mean ε, and the sunlight is AM1.5G. The sphere is far smaller than the wavelength, and a value for a range is a mean over photon energy. The dip is the lowest clear local minimum from 390 to 750 nm, and its place is only rough.", "The lowest plasmon is taken as the first energy at which ε₁ rises through zero with an ε₂ under 2, or under 5 if that zero is sharp. The strongest peak of energy loss can lie far higher. Over 8 eV ε₁ often grazes zero, so the plasmon can be many eV wide, and another zero could have counted. Its energy hasn't been tested against measurement."], "structure": {"cell": {"a": 8.93, "b": 3.981, "c": 7.701, "beta": 98.63}, "sites": [["Mg", "2a", 0, 0, 0], ["Mg", "4i", 0.3779, 0, 0.6082], ["Ni", "4i", 0.0889, 0, 0.6329], ["Ni", "4i", 0.2721, 0, 0.9148], ["Ga", "4i", 0.3084, 0, 0.2308]], "relaxed_in": "r²SCAN", "starting_structure": "a calculated one from the Alexandria database"}, "values": {"unscreened_plasma_energy_of_free_electrons_eV": 5.07, "least_unscreened_plasma_energy_over_polarisations_eV": 3.77, "polarisation_of_plasmon_and_onset": "in the direction in which the crystal conducts best", "lowest_plasmon_eV": 14.01, "interband_onset_eV": null, "reflectance_percent": {"450 nm": 44, "550 nm": 56, "633 nm": 61, "650 nm": 62}, "permittivity_at_633_nm": {"ε1": -7.2, "ε2": 14}, "dip_in_reflectance": {"wavelength_nm": 430, "reflectance_percent": 44}, "interband_ε2": {"0.5 eV": 83, "0.75 eV": 38, "1 eV": 24, "1.25 eV": 19, "1.5 eV": 16, "2 eV": 13, "3 eV": 10, "5 eV": 5.8}, "plasmonic_quality_−ε1/ε2_at_633_nm": 0.51, "colour_CIELAB": {"L*": 79, "a*": 2, "b*": 11, "C*": 11}, "sunlight_absorbed_by_an_opaque_piece_percent": 37, "daylight_through_a_10_nm_film_percent": 35, "width_of_hyperbolic_range_eV": 0.0, "absorption_of_a_small_sphere_in_water_um2_per_um3": {"400 to 700 nm": 22, "700 to 1350 nm": 5.8}, "mean_interband_ε2_from_800_to_2500_nm": 31}, "ground_state": {"method": "r²SCAN", "program": "dft", "energy_above_hull_meV_per_atom": 117, "magnetic_order": "none"}, "notes_on_the_results": {"notes": ["The free electrons' plasma energy is 5.07 eV (6.6 along b, 4.4 at 26° from a and 3.8 at 17° from c). The plasmon is given for light polarised in the direction in which the crystal conducts best. With the transitions between bands, the lowest plasmon lies at 14.01 eV, where that polarisation's ε₁ rises through zero and ε₂, with the free electrons' part, is 0.77.", "For light polarised in the direction in which the crystal conducts best, the ε₂ of the transitions between bands is already over 1 at 0.3 eV, the lowest energy that is looked at, so no onset is given. A clear window, in which it stays under 1 just above the plasmon, is looked for only where the plasmon lies under 5 eV.", "At 633 nm, by axis, ε is −12 + 11i along b, −7.4 + 16i nearly perpendicular to the ab plane and −2.2 + 14i at 3° from a. Depending on the polarisation, the reflectance runs from 52 to 71%, a contrast of 19 points.", "The absorption of a small sphere of it in water has no strong, clear peak between 0.5 and 5 eV, but rises to 90 μm² per μm³ by 5 eV. The sphere's plasmon needs ε₁ near −3.5 and a small ε₂.", "From 2.75 eV to 3.63 eV, ε₁ is negative for one polarisation and positive for another. But to count as hyperbolic it has to be larger in size than ε₂ in both, and no such range is 0.05 eV wide. Within that stretch it comes nearest at 3.04 eV, where ε is −3.6 + 11i along b and 2.5 + 12i at 35° from c."]}, "run_times": {"this_property": ["r²SCAN single point with independent-particle optics (9 atoms, 450 k-points, 225-point k-mesh for the optics, 128 bands, k·p interpolation between the k-points): 3.9 min on 4 vCPUs (Intel Xeon)."]}}